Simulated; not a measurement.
{"formula": "Fe2AsP3", "space_group": "Pm", "property": "spontaneous polarisation and its reversal", "method": {"name": "r²SCAN, with a search for a non-polar structure from which the Berry phase could be followed, at 0 K", "program": "The DFT code, with our own scripts for that search", "known_error": "In our tests on eight crystals a second program repeated the reference's energy within about 4 meV per atom, but those references all had sound paths to their crystals, and lay less than 200 meV per atom above them."}, "notes": ["The reference was relaxed with its symmetry held, and is given with its own axes, origin and order of sites.", "Of two far references that were found, DFT was given only the one that a learned potential, PET-OMat, chose after relaxing each itself. No value here is the potential's.", "References were sought only in the crystal's primitive cell. An antipolar order that needs a larger cell wasn't tried, and could lie far lower, even below the crystal.", "The remaining notes are on the crystal's structure and ground state.", "r²SCAN puts the magnetic metals Cr, Fe and Co too low in energy beside many of their compounds, so one that has been made can seem unstable, most of all where that element is among its competing phases."], "caution": "Some of these results are doubtful; see the notes after them.", "structure": {"cell": {"a": 5.01, "b": 2.759, "c": 5.72, "beta": 90.67}, "sites": [["Fe", "1a", 0, 0, 0], ["Fe", "1b", 0.4839, 0.5, 0.5139], ["As", "1a", 0.8254, 0, 0.3768], ["P", "1a", 0.1757, 0, 0.6466], ["P", "1b", 0.3236, 0.5, 0.1382], ["P", "1b", 0.6671, 0.5, 0.8777]], "relaxed_in": "r²SCAN", "starting_structure": "a calculated one from the Open Quantum Materials Database"}, "values": {"spontaneous_polarisation_μC_per_cm2": null, "switching_barrier_upper_bound_meV_per_atom": null, "polar_well_depth_upper_bound_meV_per_atom": null, "ideal_switching_field_upper_bound_MV_per_cm": null, "reference_energy_above_the_crystal_meV_per_atom": 580, "reference_structure": {"space_group": "P-1", "cell": {"a": 2.74, "b": 5.248, "c": 5.959, "alpha": 85.98, "beta": 81.99, "gamma": 86.06}, "sites": [["Fe", "2i", 0.2373, 0.7382, 0.3048], ["As", "1a", 0, 0, 0], ["P", "1f", 0.5, 0, 0.5], ["P", "2i", 0.2286, 0.5973, 0.6949]]}}, "ground_state": {"method": "r²SCAN", "program": "dft", "energy_above_hull_meV_per_atom": 29, "magnetic_order": "none"}, "notes_on_the_results": {"notes": ["No polarisation or barrier is given. The reference is a non-polar structure halfway to the reversed crystal, but it has no gap, or one under 0.15 eV, in r²SCAN (whose gaps are usually too narrow). Each atom is taken straight to a nearby place of its kind in the reversed copy, so routes on which a group turns far, and most on which layers slide, aren't tried.", "The reference lies so high that it says little of how firmly the crystal is polar, and no depth is given for the polar well.", "The search went on to far references, which take a large shear, or a shift of over 1.2 Å for some atom or 0.56 Å as a root mean square, but any that DFT was given couldn't be relaxed, or changed too far as it relaxed.", "The remaining notes are on the crystal's structure and ground state.", "At its size, the gap in r²SCAN is typically 20 to 40% too narrow, by our tests, and can be under half the real one."]}, "run_times": {"this_property": ["r²SCAN relaxation, 5 runs (6 atoms): from 16 s (450 k-points, 7 steps) to 51 s (1,064 k-points, 7 steps) on 16 vCPUs (Intel Xeon), summing to 2.1 min.", "r²SCAN single point (6 atoms, 1,120 k-points): 22 s on 16 vCPUs (Intel Xeon).", "The learned potential PET-OMat, screening of polarisation-switching paths (6 atoms, 2 paths): 12 s on 4 vCPUs (AMD EPYC).", "Together these used 40 vCPU-minutes."]}}